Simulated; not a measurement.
{"formula": "CrMn2Ir", "space_group": "P4/mmm", "property": "electric field gradients and quadrupole couplings", "method": {"name": "r²SCAN", "program": "dft", "known_error": "These runs use the DFT code's usual PAW data, as the ground state did."}, "notes": ["The gradients are for atoms at rest. Vzz is the tensor's principal value of largest size. A coupling is the size of eQVzz/h, for the isotope's tabulated quadrupole moment Q (Stone, IAEA, INDC(NDS)-0833, 2021).", "Spin–orbit coupling is left out, which can move the gradients at and beside Ir. In our tests it moved some heavy elements' by next to nothing, and Bi's in Bi₂Se₃ by over half.", "The gradients are those of the magnetic state, whose order, uneven filling of the orbitals or slight distortion can give a site a gradient or an asymmetry that the structure's symmetry forbids. Where it makes a site's atoms differ, the largest is given. An NQR line leaves out the hyperfine field of that order, which would split it.", "The remaining notes are on the crystal's structure and ground state.", "r²SCAN puts the magnetic metals Cr, Fe and Co too low in energy beside many of their compounds, so one that has been made can seem unstable, most of all where that element is among its competing phases.", "r²SCAN can give a metal moments that are too large, or that the real one lacks, and can choose the wrong order.", "r²SCAN's large moments on Mn made several metals' volumes over 5% too large in our tests."], "caution": "Some of these results are doubtful; see the notes after them.", "structure": {"cell": {"a": 4.133, "c": 3.282}, "sites": [["Cr", "1a", 0, 0, 0], ["Mn", "2e", 0, 0.5, 0.5], ["Ir", "1c", 0.5, 0.5, 0]], "relaxed_in": "r²SCAN", "starting_structure": "a calculated one from the Alexandria database"}, "values": {"sites": {"Cr": {"Vzz_1e21_V_per_m2": 1.95, "asymmetry": 0.0, "isotope": "53Cr", "quadrupole_coupling_size_MHz": 7.06, "highest_NQR_line_MHz": 3.53}, "Mn": {"Vzz_1e21_V_per_m2": 4.09, "asymmetry": 0.55, "isotope": "55Mn", "quadrupole_coupling_size_MHz": 32.6, "highest_NQR_line_MHz": 9.3}, "Ir": {"Vzz_1e21_V_per_m2": 12.5, "asymmetry": 0.0, "Vzz_axis": "along c", "isotope": "191Ir", "quadrupole_coupling_size_MHz": 246, "highest_NQR_line_MHz": 123}}}, "ground_state": {"method": "r²SCAN", "program": "dft", "energy_above_hull_meV_per_atom": 7, "magnetic_order": "ferrimagnetic"}, "notes_on_the_results": {"notes": ["By Löwdin's projections in the DFT code, Ir's d orbitals hold 8.19 electrons, and dxy + dx²−y² − (dxz + dyz)/2 − dz² is +0.04, with z along the axis of Vzz. These counts move charge from anions to cations, so they compare only between sites with like neighbours, and to about 0.03 electron. A positive imbalance makes Vzz more positive, but uneven p orbitals, which aren't counted, often outweigh it.", "The gradient at Ir is less sure than the known error says.", "At Cr and Mn, a coarser mesh of k-points may change the gradient by up to a quarter, or by 0.04 × 10²¹ V/m² where it is small.", "The remaining notes are on the crystal's structure and ground state.", "The crystal's relaxation moved far from the starting structure.", "The crystal lies 7 meV per atom above another structure of this formula, one built by analogy with a form of CrMn₂Co, in space group Fm-3m."]}, "run_times": {"this_property": ["r²SCAN single point with electric field gradients (4 atoms, 17,328 k-points, spin-polarised): 93 s on 16 vCPUs (Intel Xeon).", "r²SCAN single point with electric field gradients on a coarser k-mesh as a check (4 atoms, 6,664 k-points, spin-polarised): 3.4 min on 4 vCPUs (Intel Xeon).", "r²SCAN single point (4 atoms, 3,584 k-points, spin-polarised): 71 s on 4 vCPUs (AMD EPYC).", "Together these used 43 vCPU-minutes."]}}